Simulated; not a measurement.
{"formula": "C20H20AgF6N4Sb", "space_group": "I-4", "property": "electric field gradients and quadrupole couplings", "method": {"name": "r²SCAN+rVV10", "program": "dft", "known_error": "In our tests on 74 crystals, 83 quadrupole couplings of various elements lay typically 10% from the measured ones, and within 25% four times in five, though small ones can be far off."}, "notes": ["The gradients are for atoms at rest. Vzz is the tensor's principal value of largest size. A coupling is the size of eQVzz/h, for the isotope's tabulated quadrupole moment Q (Stone, IAEA, INDC(NDS)-0833, 2021). A site's number counts its element's sites in the structure's order.", "Spin–orbit coupling is left out, which can move the gradients at and beside Sb. In our tests it moved some heavy elements' by next to nothing, and Bi's in Bi₂Se₃ by over half.", "Our tests had no ²H, and no ¹⁴N in a molecule. Where water or a CH₃, NH₃ or NH₄ group turns, a measured coupling is an average, and can be far smaller.", "The remaining notes are on the crystal's structure and ground state.", "r²SCAN+rVV10 puts Cu's and Ag's filled d levels too high, so such a compound's gap is typically 0.6 to 1.1 eV too narrow, and can close."], "structure": {"cell": {"a": 13.199, "c": 6.405}, "sites": [["Ag", "2a", 0, 0, 0], ["Sb", "2c", 0, 0.5, 0.25], ["C", "8g", 0.062, 0.218, 0.8234], ["C", "8g", 0.0911, 0.8544, 0.3517], ["C", "8g", 0.1, 0.2914, 0.6898], ["C", "8g", 0.1641, 0.2616, 0.5286], ["C", "8g", 0.1596, 0.8121, 0.4909], ["N", "8g", 0.0833, 0.1191, 0.8028], ["H", "8g", 0.0124, 0.2385, 0.952], ["H", "8g", 0.0109, 0.8376, 0.3629], ["H", "8g", 0.0789, 0.3699, 0.712], ["H", "8g", 0.1326, 0.7616, 0.6116], ["H", "8g", 0.1942, 0.317, 0.4198], ["F", "4f", 0, 0.5, 0.5452], ["F", "8g", 0.0212, 0.6421, 0.247]], "relaxed_in": "r²SCAN+rVV10", "starting_structure": "a measured one from the Crystallography Open Database"}, "values": {"sites": {"Ag": {"Vzz_1e21_V_per_m2": 3.32, "asymmetry": 0.0}, "Sb": {"Vzz_1e21_V_per_m2": -0.56, "asymmetry": 0.0, "Vzz_axis": "along c (towards a neighbouring F)", "isotope": "121Sb", "quadrupole_coupling_size_MHz": 7.4, "highest_NQR_line_MHz": 2.22}, "C1": {"Vzz_1e21_V_per_m2": 2.97, "asymmetry": 0.77}, "C2": {"Vzz_1e21_V_per_m2": 3.04, "asymmetry": 0.74}, "C3": {"Vzz_1e21_V_per_m2": 3.22, "asymmetry": 0.05}, "C4": {"Vzz_1e21_V_per_m2": 3.92, "asymmetry": 0.03}, "C5": {"Vzz_1e21_V_per_m2": 3.1, "asymmetry": 0.07}, "N": {"Vzz_1e21_V_per_m2": -7.75, "asymmetry": 0.3, "isotope": "14N", "quadrupole_coupling_size_MHz": 3.83, "highest_NQR_line_MHz": 3.16}, "H1": {"Vzz_1e21_V_per_m2": 2.77, "asymmetry": 0.07, "isotope": "2H", "quadrupole_coupling_size_MHz": 0.191, "highest_NQR_line_MHz": 0.147}, "H2": {"Vzz_1e21_V_per_m2": 2.81, "asymmetry": 0.08, "isotope": "2H", "quadrupole_coupling_size_MHz": 0.194, "highest_NQR_line_MHz": 0.149}, "H3": {"Vzz_1e21_V_per_m2": 2.79, "asymmetry": 0.06, "isotope": "2H", "quadrupole_coupling_size_MHz": 0.193, "highest_NQR_line_MHz": 0.147}, "H4": {"Vzz_1e21_V_per_m2": 2.91, "asymmetry": 0.05, "isotope": "2H", "quadrupole_coupling_size_MHz": 0.201, "highest_NQR_line_MHz": 0.154}, "H5": {"Vzz_1e21_V_per_m2": 2.81, "asymmetry": 0.04, "isotope": "2H", "quadrupole_coupling_size_MHz": 0.194, "highest_NQR_line_MHz": 0.148}, "F1": {"Vzz_1e21_V_per_m2": 14.6, "asymmetry": 0.02}, "F2": {"Vzz_1e21_V_per_m2": 15.0, "asymmetry": 0.01}}}, "ground_state": {"method": "r²SCAN+rVV10", "program": "dft", "energy_above_hull_meV_per_atom": 238, "magnetic_order": "none"}, "notes_on_the_results": {"notes": ["By Löwdin's projections, Sb's p orbital along the axis of Vzz holds 0.49 electrons, and the two across it 0.49 each on average. These counts move charge from anions to cations, so they compare only between sites with like neighbours, and to about 0.03 electron. In our tests an imbalance of under 0.2 electron followed the gradient poorly."]}, "run_times": {"this_property": ["r²SCAN+rVV10 single point with electric field gradients (52 atoms, 81 k-points): 24 s on 16 vCPUs (Intel Xeon).", "r²SCAN+rVV10 single point (52 atoms, 81 k-points): 29 s on 16 vCPUs (AMD EPYC).", "Together these used 14 vCPU-minutes."]}}